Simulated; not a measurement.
{"formula": "Y5Zn2Se2", "space_group": "Cmce", "property": "orbital make-up of the electronic states", "method": {"name": "r²SCAN, with Löwdin's projections of the states", "program": "our DFT code", "known_error": "In our tests on 61 crystals, our DFT code and VASP agreed within 0.05 eV on a centre and 1 point on a share nine times in ten, but another choice of orbitals often changes a share by 10 to 60% of itself, and typically moves a centre by 0.1 eV, or by 0.3 for an early metal's d and 0.7 for a metal's p."}, "notes": ["Our DFT code projects the states on free atoms' orbitals, made orthogonal by Löwdin's method, and our own script averages over energy, so counts and shares are approximate.", "A shell's centre is the mean energy of the middle 80% of its filled states, over all its element's atoms, and its marks are the means around their 10% and 90% points. Its count includes its share of the bonds, so a formally empty shell has one too.", "In our tests against measurement (in arXiv:1505.05245 and arXiv:2007.11150), r²SCAN put the d states of Zn and Cd 1.6 to 3.2 eV too high.", "Energies are from the Fermi level, and states are counted down to −17 eV. A shell may have gaps between its marks, so its centre is a mean and needn't be a level. Weight in a distant band can pull a mark far out, and the centre too.", "Densities of states are of both spins, and are converged to about 5%, except beside narrow peaks and in dips. Those at the Fermi level are averaged over about 0.1 eV, so beside a steep edge they take in its tail.", "The rest of the states lies in shells that aren't named, such as most elements' outer s, or in no orbital, as between the atoms. Most metals' empty p shells aren't projected on, so their neighbours' counts and shares take in part of that weight.", "The d shell of Y is wide enough to take in part of the neighbours' states, so its weight in the filled states and at the Fermi level can be too high.", "These states are calculated without spin–orbit coupling, which would split Se 4p."], "caution": "The crystal's structure or ground state is in some doubt; see the notes after the results.", "structure": {"cell": {"a": 14.847, "b": 7.715, "c": 7.64}, "sites": [["Y", "4a", 0, 0, 0], ["Y", "16g", 0.1357, 0.169, 0.3379], ["Zn", "8f", 0, 0.1249, 0.6215], ["Se", "8d", 0.2004, 0, 0]], "relaxed_in": "r²SCAN", "starting_structure": "a calculated one from the Alexandria database"}, "values": {"filled_shells": {"Y 4d": {"electrons_per_atom": 2.3, "centre_eV": -1.99, "lower_mark_eV": -6.2, "upper_mark_eV": -0.3}, "Zn 3d": {"electrons_per_atom": 9.9, "centre_eV": -7.02, "lower_mark_eV": -7.2, "upper_mark_eV": -6.9}, "Se 4p": {"electrons_per_atom": 4.6, "centre_eV": -4.82, "lower_mark_eV": -5.7, "upper_mark_eV": -3.7}}, "states_at_the_fermi_level_per_eV_per_atom": 0.69, "mean_states_per_eV_per_atom_in_ranges_from_the_fermi_level": {"−1.5 to 0 eV": 0.65, "−0.3 to 0 eV": 0.6, "0 to 0.3 eV": 0.95, "0 to 1.5 eV": 0.78}, "shares_at_the_fermi_level_percent": {"Y 4d": 85, "Se 4p": 1, "Zn 3d": 1, "the rest": 12}, "states_at_the_fermi_level_per_eV_per_atom_of_its_element": {"Y 4d": 1.05, "Zn 3d": 0.022, "Se 4p": 0.042}}, "ground_state": {"method": "r²SCAN", "program": "our DFT code", "energy_above_hull_meV_per_atom": 78, "magnetic_order": "ferromagnetic", "kind_of_order_is_decided_in_this_method": false}, "notes_on_the_results": {"notes": ["Within 1.5 eV of the Fermi level the density of states, per eV and atom and averaged over about 0.1 eV, is highest (1.08) at −0.65 eV. Within 1.5 eV of the Fermi level it is lowest (0.30) at −1.10 eV.", "The remaining notes are on the crystal's structure and ground state.", "The magnetic order is undecided, since the lowest states are too close to rank with confidence. DFT often gives a metal weak moments that the real one lacks, so this one's may not be real."]}, "run_times": {"this_property": ["Our DFT code, r²SCAN single point with density of states (18 atoms, 5×5×5 k-mesh, 900-point k-mesh for the density of states, spin-polarised): 2.0 min on 16 vCPUs (AMD EPYC)."]}}